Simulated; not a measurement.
{"formula": "Y2Ni3PdGa4", "space_group": "P-4m2", "property": "surface energy and work function", "of": {"face": "(1 1 2)", "termination": "NiGa, with Y2NiPdGa2 at 0.56 Å beneath it as cut"}, "method": {"name": "r²SCAN on a slab", "program": "dft", "known_error": "In our r²SCAN tests, work functions were 0.2 eV too low on average and up to 0.7 (37 faces of 16 crystals), and five elements' mean surface energies within 21% of measurement; compounds' are untested."}, "notes": ["The slab has no spin, so any moment that Ni would take up at the face is left out.", "The surface stress is rough: in our test on one face of a metal, it went from 0.8 to 1.9 N/m with the mesh and the thickness.", "The cut breaks 12.0 Y–Ga (3.10 to 3.15 Å), 9.0 Ni–Ga (2.42 to 2.47 Å), 9.0 Y–Ni (3.03 to 3.37 Å), 3.0 Ga–Ga (2.83 Å), 3.0 Ni–Pd (2.83 Å), 3.0 Pd–Ga (2.47 Å) and 3.0 Y–Pd (3.37 Å) bonds per nm², for the two new faces together.", "The slab is bare and stoichiometric. A learned potential (PET-OMat) chose its cut and starting positions, from which r²SCAN relaxed it. A reconstruction may have been missed, and no other thickness was tried."], "values": {"surface_energy_J_per_m2": 1.33, "work_function_eV": 4.04, "tensile_surface_stress_averaged_over_directions_N_per_m": 1.4, "outer_atoms_move_out_from_slab_middle_A": {"Ga": 0.02, "Ni": -0.33}}, "structure": {"cell": {"a": 4.003, "c": 10.272}, "sites": [["Y", "2g", 0, 0.5, 0.2635], ["Ni", "1a", 0, 0, 0], ["Ni", "2g", 0, 0.5, 0.632], ["Pd", "1b", 0.5, 0.5, 0], ["Ga", "1c", 0.5, 0.5, 0.5], ["Ga", "1d", 0, 0, 0.5], ["Ga", "2g", 0, 0.5, 0.8596]], "relaxed_in": "r²SCAN", "starting_structure": "a calculated one from the Alexandria database", "slab": {"atoms": 50, "thickness_A": 12.4, "surface_cell": {"a": 5.66, "b": 11.73, "gamma": 90.0}}}, "ground_state": {"method": "r²SCAN", "program": "dft", "energy_above_hull_meV_per_atom": 19, "magnetic_order": "none"}, "run_times": {"this_property": ["The learned potential PET-OMat, first guess at the structure, which DFT may not use (10 atoms): 10 s on 4 vCPUs (AMD EPYC).", "The learned potential PET-OMat, screening and relaxations of candidate slabs, 3 runs (at most 112 atoms): from 32 s (1 face) to 4.9 min (13 faces) on 16 vCPUs (AMD EPYC), summing to 6.0 min.", "r²SCAN relaxation in a fixed cell, 3 runs (cell with vacuum): from 40 s (20 atoms, 81 k-points, 4 steps) to 2.4 min (50 atoms, 28 k-points, 5 steps) on 16 vCPUs (Intel Xeon), summing to 4.1 min.", "r²SCAN single point, 6 runs: from 12 s (10 atoms, 1,372 k-points) to 4.0 min (10 atoms, 1,350 k-points) on 16 vCPUs, summing to 8.3 min.", "Together these used 4.9 vCPU-hours.", "These runs were for 3 cuts of its faces together."]}}